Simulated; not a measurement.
{"formula": "Ba2SrMoO6", "space_group": "Fm-3m", "property": "band gap", "method": {"name": "HSE06, without phonons or spin–orbit coupling, but for the values that name the coupling", "program": "dft", "known_error": "In our tests on 25 oxides of early transition metals to which it gave 2 to 4 eV, HSE06 missed the measured gap, mostly an edge of absorption, by 0.4 eV on average, and was usually too wide."}, "values": {"band_gap_eV": 3.47, "gap_type": "indirect", "valence_top_at": "Γ", "conduction_bottom_at": "X", "least_direct_gap_eV": 3.51, "least_direct_gap_at": "X", "band_gap_with_spin_orbit_eV": 3.46}, "structure": {"cell": {"a": 8.596}, "sites": [["Ba", "8c", 0.25, 0.25, 0.25], ["Sr", "4a", 0, 0, 0], ["Mo", "4b", 0.5, 0.5, 0.5], ["O", "24e", 0.277, 0, 0]], "relaxed_in": "r²SCAN", "starting_structure": "a calculated one from the Open Quantum Materials Database"}, "ground_state": {"method": "r²SCAN", "program": "dft", "energy_above_hull_meV_per_atom": 24, "band_gap_eV": 2.52, "magnetic_order": "none"}, "notes_on_the_results": {"notes": ["The gap with spin–orbit coupling is HSE06's, less the 0.01 eV that the coupling takes from the gap in r²SCAN on this structure.", "The remaining notes are on the crystal's structure and ground state.", "The crystal lies 24 meV per atom above another structure of this formula, one from Alexandria in space group P2_1/c."]}, "run_times": {"this_property": ["HSE06 single point (10 atoms, 4×4×4 k-mesh): 8 s on 16 vCPUs (AMD EPYC).", "r²SCAN+SOC single point with band energies (10 atoms, 4×4×4 k-mesh, with a search for the band edges over many further k-points): 7 s on 16 vCPUs (AMD EPYC).", "Together these used 4.0 vCPU-minutes.", "Of these, the runs added for a study of the band edges with spin–orbit coupling (methods run: r²SCAN+SOC) used 1.9 vCPU-minutes.", "A calculation may also rest on runs that weren't added for it."]}}